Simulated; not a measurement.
{"material": "amorphous La₀.₈Ta₀.₂O₁.₇ on GaN", "family": "amorphous insulators on GaN and silicon carbide", "design": {"channel": "GaN", "host": "La", "guest": "Ta", "share": 0.2, "nitrogen": 0}, "what": "one periodic stack of amorphous La₀.₈Ta₀.₂O₁.₇ and GaN(0001), with two interfaces", "formula": "Ga120La29Ta7H18N120O70", "method": "Quenched from the melt with the learned potential PET-MAD, and partly relaxed in r²SCAN with the channel's inner planes held. The barriers use this stack's line-up, HSE06 edges for the channel, and dielectric-dependent PBE0 edges for the vibrating glass. The channel is two mirrored halves, whose backs are capped with hydrogen and face each other across a gap.", "check_against_measurements": {"summary": "Barriers for holes were compared with 18 photoemission values from three groups, mostly of simple oxides on GaN. A change of insulator within one group's values was 0.63 eV off, against 1.03 eV for predicting no change, but among the metal oxides alone it was hardly better than predicting no change. Barriers for electrons failed the same check (1.6 eV off, no better than no change), and oxynitrides, the interface's own dipole and the other properties are unchecked.", "properties": {"barrier for holes": {"bar": "missed, with an error in a change of 0.63 eV, where 0.5 was allowed and predicting no change gives 1.03", "least_change_taken_as_resolved": "0.65 eV"}}, "failed": {"barrier for electrons": "an error in a change of 1.63 eV, against a bar of 0.50 and 1.60 for predicting no change"}}, "known_limit": "Against 12 measured cases on GaN and SiC, ten of this method's conduction edges were within about 0.8 eV, as often high as low. MgO's was about 3 eV too low, and that of an oxide of Al and Ti 1.5 eV too high. So a change in the barrier for electrons between insulators was no better than predicting none.", "caveats": ["By our own rule, a cell is partly crystallised if its cations' strongest Bragg peak is over half a perfect crystal's. Glassy ones have 0.15 to 0.4 of it, and some lie between.", "The hybrid's gaps of these glasses can miss those of real films by about 2 eV either way. Silica's is 9.9 eV against a measured 8.9 (Afanas'ev and Stesmans, 2000), and MgO's barriers on GaN are 2.3 eV for holes and 0.1 for electrons, against a measured 1.2 and 2.8 (Supardan and colleagues, 2019)."], "against_photoemission": "This very pair wasn't compared. In the check's La₂O₃ on GaN, the barrier for holes is 0.97 eV below one group's measured value. This design may miss by another amount.", "quench_ps": 13.8, "partly_crystallised": false, "strongest_bragg_peak_of_the_cations": 0.401, "barriers_ev": {"electrons": 1.845, "holes": 0.484}, "r2scan_gap_at_one_k_point_ev": 2.073, "largest_force_left_ev_angstrom": 0.094, "structure_from_learned_potential": {"lattice_angstrom": [[9.567, 5.524, 0.0], [-9.567, 5.524, 0.0], [0.0, 0.0, 47.057]], "sites_fractional": [["Ga", 0.0011, 0.4998, 0.5978], ["Ga", 0.1666, 0.8346, 0.5971], ["Ga", 0.9986, 0.9996, 0.5855], ["Ga", 0.1559, 0.3265, 0.5983], ["Ga", 0.3332, 0.6635, 0.5991], ["Ga", 0.3274, 0.1626, 0.5992], ["Ga", 0.5049, 0.5002, 0.5958], ["Ga", 0.666, 0.8302, 0.5949], ["Ga", 0.4956, 0.004, 0.596], ["Ga", 0.6654, 0.3311, 0.5886], ["Ga", 0.8324, 0.6658, 0.5952], ["Ga", 0.8318, 0.1654, 0.5967], ["N", 0.1676, 0.6675, 0.5837], ["N", 0.3288, 0.001, 0.5824], ["N", 0.1664, 0.1677, 0.5819], ["N", 0.3312, 0.4938, 0.5846], ["N", 0.4996, 0.8346, 0.5841], ["N", 0.4955, 0.328, 0.583], ["N", 0.667, 0.6665, 0.5812], ["N", 0.8299, 0.9983, 0.5816], ["N", 0.6667, 0.1653, 0.5814], ["N", 0.8335, 0.4997, 0.5826], ["N", 0.9991, 0.8314, 0.5814], ["N", 0.9958, 0.332, 0.5825], ["Ga", 0.1675, 0.6668, 0.5419], ["Ga", 0.3324, 0.0003, 0.5413], ["Ga", 0.17, 0.1703, 0.5401], ["Ga", 0.3325, 0.4996, 0.5422], ["Ga", 0.4986, 0.8328, 0.5417], ["Ga", 0.4975, 0.3324, 0.5406], ["Ga", 0.6665, 0.6666, 0.5403], ["Ga", 0.8304, 0.9999, 0.5395], ["Ga", 0.6666, 0.1648, 0.5399], ["Ga", 0.8356, 0.5012, 0.5403], ["Ga", 0.0007, 0.8309, 0.5396], ["Ga", 1.0, 0.3336, 0.5414], ["N", 0.0, 0.5, 0.5275], ["N", 0.1667, 0.8333, 0.5275], ["N", 0.0, 0.0, 0.5275], ["N", 0.1667, 0.3333, 0.5275], ["N", 0.3333, 0.6667, 0.5275], ["N", 0.3333, 0.1667, 0.5275], ["N", 0.5, 0.5, 0.5275], ["N", 0.6667, 0.8333, 0.5275], ["N", 0.5, 0.0, 0.5275], ["N", 0.6667, 0.3333, 0.5275], ["N", 0.8333, 0.6667, 0.5275], ["N", 0.8333, 0.1667, 0.5275], ["Ga", 0.0, 0.5, 0.4859], ["Ga", 0.1667, 0.8333, 0.4859], ["Ga", 0.0, 0.0, 0.4859], ["Ga", 0.1667, 0.3333, 0.4859], ["Ga", 0.3333, 0.6667, 0.4859], ["Ga", 0.3333, 0.1667, 0.4859], ["Ga", 0.5, 0.5, 0.4859], ["Ga", 0.6667, 0.8333, 0.4859], ["Ga", 0.5, 0.0, 0.4859], ["Ga", 0.6667, 0.3333, 0.4859], ["Ga", 0.8333, 0.6667, 0.4859], ["Ga", 0.8333, 0.1667, 0.4859], ["N", 0.1667, 0.6667, 0.4723], ["N", 0.3333, 1.0, 0.4723], ["N", 0.1667, 0.1667, 0.4723], ["N", 0.3333, 0.5, 0.4723], ["N", 0.5, 0.8333, 0.4723], ["N", 0.5, 0.3333, 0.4723], ["N", 0.6667, 0.6667, 0.4723], ["N", 0.8333, 1.0, 0.4723], ["N", 0.6667, 0.1667, 0.4723], ["N", 0.8333, 0.5, 0.4723], ["N", 0.0, 0.8333, 0.4723], ["N", 1.0, 0.3333, 0.4723], ["Ga", 0.1667, 0.6667, 0.4307], ["Ga", 0.3333, 1.0, 0.4307], ["Ga", 0.1667, 0.1667, 0.4307], ["Ga", 0.3333, 0.5, 0.4307], ["Ga", 0.5, 0.8333, 0.4307], ["Ga", 0.5, 0.3333, 0.4307], ["Ga", 0.6667, 0.6667, 0.4307], ["Ga", 0.8333, 1.0, 0.4307], ["Ga", 0.6667, 0.1667, 0.4307], ["Ga", 0.8333, 0.5, 0.4307], ["Ga", 0.0, 0.8333, 0.4307], ["Ga", 1.0, 0.3333, 0.4307], ["N", 0.0, 0.5, 0.4171], ["N", 0.1667, 0.8333, 0.4171], ["N", 0.0, 0.0, 0.4171], ["N", 0.1667, 0.3333, 0.4171], ["N", 0.3333, 0.6667, 0.4171], ["N", 0.3333, 0.1667, 0.4171], ["N", 0.5, 0.5, 0.4171], ["N", 0.6667, 0.8333, 0.4171], ["N", 0.5, 0.0, 0.4171], ["N", 0.6667, 0.3333, 0.4171], ["N", 0.8333, 0.6667, 0.4171], ["N", 0.8333, 0.1667, 0.4171], ["Ga", 0.0, 0.5, 0.3755], ["Ga", 0.1667, 0.8333, 0.3755], ["Ga", 0.0, 0.0, 0.3755], ["Ga", 0.1667, 0.3333, 0.3755], ["Ga", 0.3333, 0.6667, 0.3755], ["Ga", 0.3333, 0.1667, 0.3755], ["Ga", 0.5, 0.5, 0.3755], ["Ga", 0.6667, 0.8333, 0.3755], ["Ga", 0.5, 0.0, 0.3755], ["Ga", 0.6667, 0.3333, 0.3755], ["Ga", 0.8333, 0.6667, 0.3755], ["Ga", 0.8333, 0.1667, 0.3755], ["N", 0.1667, 0.6667, 0.3619], ["N", 0.3333, 1.0, 0.3619], ["N", 0.1667, 0.1667, 0.3619], ["N", 0.3333, 0.5, 0.3619], ["N", 0.5, 0.8333, 0.3619], ["N", 0.5, 0.3333, 0.3619], ["N", 0.6667, 0.6667, 0.3619], ["N", 0.8333, 1.0, 0.3619], ["N", 0.6667, 0.1667, 0.3619], ["N", 0.8333, 0.5, 0.3619], ["N", 0.0, 0.8333, 0.3619], ["N", 1.0, 0.3333, 0.3619], ["H", 0.3333, 1.0, 0.3402], ["H", 0.1667, 0.1667, 0.3402], ["H", 0.3333, 0.5, 0.3402], ["H", 0.5, 0.8333, 0.3402], ["H", 0.6667, 0.6667, 0.3402], ["H", 0.6667, 0.1667, 0.3402], ["H", 0.8333, 0.5, 0.3402], ["H", 0.0, 0.8333, 0.3402], ["H", 1.0, 0.3333, 0.3402], ["Ga", 0.9962, 0.4933, 0.9989], ["Ga", 0.1667, 0.8302, 0.9989], ["Ga", 0.0017, 0.9925, 0.0019], ["Ga", 0.1713, 0.3263, 0.0002], ["Ga", 0.3308, 0.6617, 0.001], ["Ga", 0.3394, 0.1661, 0.0003], ["Ga", 0.5018, 0.4987, 0.001], ["Ga", 0.6629, 0.8239, 0.0022], ["Ga", 0.5061, 0.9996, 0.9992], ["Ga", 0.6676, 0.3332, 0.0025], ["Ga", 0.8302, 0.6624, 0.9993], ["Ga", 0.84, 0.1613, 0.0001], ["N", 0.1644, 0.6614, 0.0126], ["N", 0.3367, 0.9975, 0.0126], ["N", 0.1685, 0.16, 0.0139], ["N", 0.3331, 0.4964, 0.0136], ["N", 0.4976, 0.8292, 0.0136], ["N", 0.4993, 0.3324, 0.0146], ["N", 0.6662, 0.6616, 0.015], ["N", 0.833, 0.9916, 0.0134], ["N", 0.673, 0.1651, 0.0135], ["N", 0.8356, 0.4993, 0.014], ["N", 0.0001, 0.827, 0.0137], ["N", 0.0048, 0.3302, 0.0129], ["Ga", 0.1659, 0.6659, 0.0548], ["Ga", 0.3337, 0.9995, 0.0547], ["Ga", 0.1673, 0.1661, 0.0555], ["Ga", 0.3334, 0.4996, 0.0554], ["Ga", 0.4994, 0.8331, 0.0554], ["Ga", 0.4996, 0.3333, 0.0558], ["Ga", 0.6671, 0.6657, 0.0559], ["Ga", 0.8334, 0.9992, 0.0555], ["Ga", 0.6675, 0.1662, 0.0552], ["Ga", 0.8343, 0.5007, 0.0553], ["Ga", 1.0, 0.8319, 0.0552], ["Ga", 0.0007, 0.3335, 0.0548], ["N", 0.0, 0.5, 0.0688], ["N", 0.1667, 0.8333, 0.0688], ["N", 0.0, 0.0, 0.0688], ["N", 0.1667, 0.3333, 0.0688], ["N", 0.3333, 0.6667, 0.0688], ["N", 0.3333, 0.1667, 0.0688], ["N", 0.5, 0.5, 0.0688], ["N", 0.6667, 0.8333, 0.0688], ["N", 0.5, 0.0, 0.0688], ["N", 0.6667, 0.3333, 0.0688], ["N", 0.8333, 0.6667, 0.0688], ["N", 0.8333, 0.1667, 0.0688], ["Ga", 0.0, 0.5, 0.1104], ["Ga", 0.1667, 0.8333, 0.1104], ["Ga", 0.0, 0.0, 0.1104], ["Ga", 0.1667, 0.3333, 0.1104], ["Ga", 0.3333, 0.6667, 0.1104], ["Ga", 0.3333, 0.1667, 0.1104], ["Ga", 0.5, 0.5, 0.1104], ["Ga", 0.6667, 0.8333, 0.1104], ["Ga", 0.5, 0.0, 0.1104], ["Ga", 0.6667, 0.3333, 0.1104], ["Ga", 0.8333, 0.6667, 0.1104], ["Ga", 0.8333, 0.1667, 0.1104], ["N", 0.1667, 0.6667, 0.124], ["N", 0.3333, 1.0, 0.124], ["N", 0.1667, 0.1667, 0.124], ["N", 0.3333, 0.5, 0.124], ["N", 0.5, 0.8333, 0.124], ["N", 0.5, 0.3333, 0.124], ["N", 0.6667, 0.6667, 0.124], ["N", 0.8333, 1.0, 0.124], ["N", 0.6667, 0.1667, 0.124], ["N", 0.8333, 0.5, 0.124], ["N", 0.0, 0.8333, 0.124], ["N", 1.0, 0.3333, 0.124], ["Ga", 0.1667, 0.6667, 0.1656], ["Ga", 0.3333, 1.0, 0.1656], ["Ga", 0.1667, 0.1667, 0.1656], ["Ga", 0.3333, 0.5, 0.1656], ["Ga", 0.5, 0.8333, 0.1656], ["Ga", 0.5, 0.3333, 0.1656], ["Ga", 0.6667, 0.6667, 0.1656], ["Ga", 0.8333, 1.0, 0.1656], ["Ga", 0.6667, 0.1667, 0.1656], ["Ga", 0.8333, 0.5, 0.1656], ["Ga", 0.0, 0.8333, 0.1656], ["Ga", 1.0, 0.3333, 0.1656], ["N", 0.0, 0.5, 0.1792], ["N", 0.1667, 0.8333, 0.1792], ["N", 0.0, 0.0, 0.1792], ["N", 0.1667, 0.3333, 0.1792], ["N", 0.3333, 0.6667, 0.1792], ["N", 0.3333, 0.1667, 0.1792], ["N", 0.5, 0.5, 0.1792], ["N", 0.6667, 0.8333, 0.1792], ["N", 0.5, 0.0, 0.1792], ["N", 0.6667, 0.3333, 0.1792], ["N", 0.8333, 0.6667, 0.1792], ["N", 0.8333, 0.1667, 0.1792], ["Ga", 0.0, 0.5, 0.2208], ["Ga", 0.1667, 0.8333, 0.2208], ["Ga", 0.0, 0.0, 0.2208], ["Ga", 0.1667, 0.3333, 0.2208], ["Ga", 0.3333, 0.6667, 0.2208], ["Ga", 0.3333, 0.1667, 0.2208], ["Ga", 0.5, 0.5, 0.2208], ["Ga", 0.6667, 0.8333, 0.2208], ["Ga", 0.5, 0.0, 0.2208], ["Ga", 0.6667, 0.3333, 0.2208], ["Ga", 0.8333, 0.6667, 0.2208], ["Ga", 0.8333, 0.1667, 0.2208], ["N", 0.1667, 0.6667, 0.2344], ["N", 0.3333, 1.0, 0.2344], ["N", 0.1667, 0.1667, 0.2344], ["N", 0.3333, 0.5, 0.2344], ["N", 0.5, 0.8333, 0.2344], ["N", 0.5, 0.3333, 0.2344], ["N", 0.6667, 0.6667, 0.2344], ["N", 0.8333, 1.0, 0.2344], ["N", 0.6667, 0.1667, 0.2344], ["N", 0.8333, 0.5, 0.2344], ["N", 0.0, 0.8333, 0.2344], ["N", 1.0, 0.3333, 0.2344], ["H", 0.3333, 1.0, 0.256], ["H", 0.1667, 0.1667, 0.256], ["H", 0.3333, 0.5, 0.256], ["H", 0.5, 0.8333, 0.256], ["H", 0.6667, 0.6667, 0.256], ["H", 0.6667, 0.1667, 0.256], ["H", 0.8333, 0.5, 0.256], ["H", 0.0, 0.8333, 0.256], ["H", 1.0, 0.3333, 0.256], ["O", 0.5452, 0.8142, 0.9138], ["O", 0.5466, 0.3962, 0.873], ["O", 0.6834, 0.8202, 0.6352], ["O", 0.868, 0.9103, 0.7449], ["O", 0.1628, 0.9794, 0.6932], ["O", 0.1913, 0.4446, 0.7865], ["O", 0.857, 0.1446, 0.961], ["O", 0.2184, 0.0459, 0.9108], ["Ta", 0.4857, 0.6607, 0.9395], ["Ta", 0.9008, 0.7874, 0.8628], ["O", 0.3852, 0.8867, 0.6853], ["La", 0.8292, 0.879, 0.7956], ["O", 0.7265, 0.0895, 0.7513], ["O", 0.943, 0.4168, 0.766], ["O", 0.4987, 0.0454, 0.6333], ["La", 0.7148, 0.5192, 0.7949], ["La", 0.3843, 0.1119, 0.8674], ["O", 0.3361, 0.6544, 0.6376], ["La", 0.1141, 0.4271, 0.931], ["O", 0.472, 0.4702, 0.8222], ["O", 0.0201, 0.9935, 0.9607], ["La", 0.5845, 0.914, 0.8663], ["O", 0.8406, 0.7991, 0.8988], ["O", 0.1421, 0.0508, 0.7769], ["Ta", 0.7961, 0.0066, 0.7259], ["La", 0.1769, 0.8594, 0.7939], ["O", 0.2996, 0.1688, 0.6374], ["La", 0.7802, 0.3594, 0.8673], ["O", 0.1475, 0.6218, 0.8149], ["La", 0.9647, 0.6606, 0.9314], ["La", 0.4216, 0.1211, 0.6736], ["O", 0.9786, 0.2569, 0.8199], ["La", 0.1935, 0.6451, 0.8662], ["O", 0.8432, 0.686, 0.6336], ["O", 0.8079, 0.1339, 0.6344], ["La", 0.8134, 0.9552, 0.9318], ["O", 0.9792, 0.4741, 0.9594], ["La", 0.2613, 0.2578, 0.8017], ["La", 0.3475, 0.9075, 0.9291], ["O", 0.0055, 0.7011, 0.8682], ["La", 0.425, 0.8897, 0.7342], ["O", 0.1187, 0.2924, 0.6363], ["O", 0.3435, 0.1798, 0.96], ["La", 0.7165, 0.2118, 0.9378], ["O", 0.818, 0.667, 0.9609], ["Ta", 0.1721, 0.132, 0.9406], ["La", 0.5812, 0.0941, 0.8019], ["La", 0.3302, 0.4224, 0.6619], ["O", 0.1768, 0.465, 0.6904], ["O", 0.5252, 0.1589, 0.9083], ["La", 0.9414, 0.3123, 0.6669], ["O", 0.4178, 0.6418, 0.8542], ["O", 0.6312, 0.2932, 0.7794], ["O", 0.3516, 0.0909, 0.8184], ["O", 0.0008, 0.575, 0.7045], ["O", 0.6496, 0.3335, 0.9641], ["O", 0.3596, 0.887, 0.8732], ["La", 0.6993, 0.2988, 0.7336], ["O", 0.1757, 0.7786, 0.7468], ["O", 0.529, 0.0079, 0.9604], ["O", 0.7808, 0.4423, 0.911], ["O", 0.6863, 0.1915, 0.687], ["Ta", 0.4358, 0.4759, 0.8611], ["Ta", 0.0185, 0.4294, 0.8024], ["O", 0.7888, 0.0762, 0.8919], ["La", 0.2588, 0.1452, 0.7326], ["O", 0.6269, 0.6783, 0.7787], ["O", 0.9991, 0.4973, 0.6363], ["O", 0.3841, 0.306, 0.6963], ["Ta", 0.6951, 0.6814, 0.6568], ["La", 0.1458, 0.5297, 0.7358], ["O", 0.4522, 0.1159, 0.7288], ["O", 0.5026, 0.5184, 0.9612], ["O", 0.181, 0.6548, 0.9134], ["La", 0.9459, 0.7257, 0.729], ["O", 0.1643, 0.825, 0.96], ["La", 0.1777, 0.6885, 0.665], ["O", 0.3326, 0.6459, 0.9592], ["O", 0.9891, 0.9606, 0.8441], ["O", 0.1513, 0.8505, 0.6356], ["O", 0.9219, 0.1131, 0.6975], ["O", 0.7564, 0.685, 0.8382], ["La", 0.5525, 0.388, 0.9276], ["O", 0.5532, 0.5151, 0.6339], ["O", 0.3861, 0.6584, 0.7461], ["O", 0.4375, 0.5293, 0.9069], ["La", 0.4282, 0.6762, 0.7981], ["O", 0.644, 0.9041, 0.8181], ["O", 0.9255, 0.7345, 0.7838], ["La", 0.5212, 0.5494, 0.7337], ["O", 0.8644, 0.4406, 0.8221], ["O", 0.5529, 0.6093, 0.6846], ["La", 0.612, 0.9672, 0.6621], ["O", 0.1898, 0.3069, 0.9609], ["O", 0.6085, 0.1383, 0.85], ["La", 0.0019, 0.1859, 0.8666], ["O", 0.0152, 0.3953, 0.8805], ["O", 0.3717, 0.3486, 0.76], ["O", 0.0738, 0.1859, 0.914], ["O", 0.4036, 0.879, 0.7862], ["O", 0.6306, 0.8812, 0.7091], ["O", 0.64, 0.796, 0.9625], ["La", 0.0441, 0.9629, 0.6569], ["O", 0.2622, 0.3171, 0.8589], ["O", 0.843, 0.7821, 0.6836], ["O", 0.7252, 0.526, 0.7402]]}, "structure_after_r2scan": {"lattice_angstrom": [[9.567, 5.524, 0.0], [-9.567, 5.524, 0.0], [0.0, 0.0, 47.057]], "sites_fractional": [["Ga", 0.0035, 0.503, 0.5977], ["Ga", 0.1641, 0.8389, 0.5978], ["Ga", 0.9977, 0.9989, 0.5865], ["Ga", 0.1569, 0.3274, 0.5994], ["Ga", 0.3345, 0.6707, 0.5997], ["Ga", 0.3306, 0.1659, 0.5996], ["Ga", 0.5033, 0.5037, 0.5962], ["Ga", 0.6676, 0.8322, 0.5945], ["Ga", 0.4965, 0.0083, 0.5962], ["Ga", 0.6662, 0.3322, 0.5896], ["Ga", 0.8296, 0.6615, 0.5958], ["Ga", 0.8324, 0.1673, 0.5973], ["N", 0.1687, 0.6726, 0.5837], ["N", 0.3288, 0.0031, 0.5825], ["N", 0.1662, 0.1675, 0.5824], ["N", 0.3295, 0.4979, 0.5849], ["N", 0.5019, 0.839, 0.5839], ["N", 0.4977, 0.3323, 0.5832], ["N", 0.6675, 0.6677, 0.581], ["N", 0.8313, 0.0011, 0.5814], ["N", 0.6681, 0.1674, 0.5813], ["N", 0.8347, 0.4989, 0.5821], ["N", 0.9944, 0.8291, 0.5816], ["N", 0.9977, 0.3336, 0.583], ["Ga", 0.1677, 0.6677, 0.5423], ["Ga", 0.3323, 0.0004, 0.5416], ["Ga", 0.1698, 0.1703, 0.5407], ["Ga", 0.3319, 0.5001, 0.5427], ["Ga", 0.4988, 0.8335, 0.542], ["Ga", 0.4979, 0.3329, 0.541], ["Ga", 0.6667, 0.6666, 0.5405], ["Ga", 0.8308, 0.0004, 0.5399], ["Ga", 0.667, 0.1653, 0.5402], ["Ga", 0.8355, 0.5009, 0.5405], ["Ga", 1.0, 0.8305, 0.5401], ["Ga", 0.0002, 0.3338, 0.5419], ["N", 0.0, 0.5, 0.5275], ["N", 0.1667, 0.8333, 0.5275], ["N", 0.0, 0.0, 0.5275], ["N", 0.1667, 0.3333, 0.5275], ["N", 0.3333, 0.6667, 0.5275], ["N", 0.3333, 0.1667, 0.5275], ["N", 0.5, 0.5, 0.5275], ["N", 0.6667, 0.8333, 0.5275], ["N", 0.5, 0.0, 0.5275], ["N", 0.6667, 0.3333, 0.5275], ["N", 0.8333, 0.6667, 0.5275], ["N", 0.8333, 0.1667, 0.5275], ["Ga", 0.0, 0.5, 0.4859], ["Ga", 0.1667, 0.8333, 0.4859], ["Ga", 0.0, 0.0, 0.4859], ["Ga", 0.1667, 0.3333, 0.4859], ["Ga", 0.3333, 0.6667, 0.4859], ["Ga", 0.3333, 0.1667, 0.4859], ["Ga", 0.5, 0.5, 0.4859], ["Ga", 0.6667, 0.8333, 0.4859], ["Ga", 0.5, 0.0, 0.4859], ["Ga", 0.6667, 0.3333, 0.4859], ["Ga", 0.8333, 0.6667, 0.4859], ["Ga", 0.8333, 0.1667, 0.4859], ["N", 0.1667, 0.6667, 0.4723], ["N", 0.3333, 1.0, 0.4723], ["N", 0.1667, 0.1667, 0.4723], ["N", 0.3333, 0.5, 0.4723], ["N", 0.5, 0.8333, 0.4723], ["N", 0.5, 0.3333, 0.4723], ["N", 0.6667, 0.6667, 0.4723], ["N", 0.8333, 1.0, 0.4723], ["N", 0.6667, 0.1667, 0.4723], ["N", 0.8333, 0.5, 0.4723], ["N", 0.0, 0.8333, 0.4723], ["N", 1.0, 0.3333, 0.4723], ["Ga", 0.1667, 0.6667, 0.4307], ["Ga", 0.3333, 1.0, 0.4307], ["Ga", 0.1667, 0.1667, 0.4307], ["Ga", 0.3333, 0.5, 0.4307], ["Ga", 0.5, 0.8333, 0.4307], ["Ga", 0.5, 0.3333, 0.4307], ["Ga", 0.6667, 0.6667, 0.4307], ["Ga", 0.8333, 1.0, 0.4307], ["Ga", 0.6667, 0.1667, 0.4307], ["Ga", 0.8333, 0.5, 0.4307], ["Ga", 0.0, 0.8333, 0.4307], ["Ga", 1.0, 0.3333, 0.4307], ["N", 0.0, 0.5, 0.4171], ["N", 0.1667, 0.8333, 0.4171], ["N", 0.0, 0.0, 0.4171], ["N", 0.1667, 0.3333, 0.4171], ["N", 0.3333, 0.6667, 0.4171], ["N", 0.3333, 0.1667, 0.4171], ["N", 0.5, 0.5, 0.4171], ["N", 0.6667, 0.8333, 0.4171], ["N", 0.5, 0.0, 0.4171], ["N", 0.6667, 0.3333, 0.4171], ["N", 0.8333, 0.6667, 0.4171], ["N", 0.8333, 0.1667, 0.4171], ["Ga", 0.0, 0.5, 0.3755], ["Ga", 0.1667, 0.8333, 0.3755], ["Ga", 0.0, 0.0, 0.3755], ["Ga", 0.1667, 0.3333, 0.3755], ["Ga", 0.3333, 0.6667, 0.3755], ["Ga", 0.3333, 0.1667, 0.3755], ["Ga", 0.5, 0.5, 0.3755], ["Ga", 0.6667, 0.8333, 0.3755], ["Ga", 0.5, 0.0, 0.3755], ["Ga", 0.6667, 0.3333, 0.3755], ["Ga", 0.8333, 0.6667, 0.3755], ["Ga", 0.8333, 0.1667, 0.3755], ["N", 0.1667, 0.6667, 0.3619], ["N", 0.3333, 1.0, 0.3619], ["N", 0.1667, 0.1667, 0.3619], ["N", 0.3333, 0.5, 0.3619], ["N", 0.5, 0.8333, 0.3619], ["N", 0.5, 0.3333, 0.3619], ["N", 0.6667, 0.6667, 0.3619], ["N", 0.8333, 1.0, 0.3619], ["N", 0.6667, 0.1667, 0.3619], ["N", 0.8333, 0.5, 0.3619], ["N", 0.0, 0.8333, 0.3619], ["N", 1.0, 0.3333, 0.3619], ["H", 0.3333, 1.0, 0.3402], ["H", 0.1667, 0.1667, 0.3402], ["H", 0.3333, 0.5, 0.3402], ["H", 0.5, 0.8333, 0.3402], ["H", 0.6667, 0.6667, 0.3402], ["H", 0.6667, 0.1667, 0.3402], ["H", 0.8333, 0.5, 0.3402], ["H", 0.0, 0.8333, 0.3402], ["H", 1.0, 0.3333, 0.3402], ["Ga", 0.9967, 0.4981, 0.9987], ["Ga", 0.1674, 0.8351, 0.9989], ["Ga", 0.0017, 0.9967, 0.0015], ["Ga", 0.1713, 0.3314, 0.0002], ["Ga", 0.3321, 0.6668, 0.001], ["Ga", 0.3387, 0.17, 1.0], ["Ga", 0.5024, 0.5038, 0.0006], ["Ga", 0.6648, 0.8288, 0.002], ["Ga", 0.5072, 0.0047, 0.9989], ["Ga", 0.6672, 0.3373, 0.0021], ["Ga", 0.8311, 0.6663, 0.9992], ["Ga", 0.8393, 0.1663, 0.0001], ["N", 0.1654, 0.6661, 0.0127], ["N", 0.3377, 0.0022, 0.0128], ["N", 0.1683, 0.1642, 0.014], ["N", 0.3339, 0.5011, 0.0137], ["N", 0.4992, 0.8339, 0.0136], ["N", 0.4989, 0.3366, 0.0145], ["N", 0.667, 0.6657, 0.015], ["N", 0.8341, 0.9967, 0.0136], ["N", 0.673, 0.1699, 0.0137], ["N", 0.8358, 0.5027, 0.0141], ["N", 0.0007, 0.8317, 0.0139], ["N", 0.0051, 0.3348, 0.0131], ["Ga", 0.1659, 0.6665, 0.0545], ["Ga", 0.3339, 0.0002, 0.0544], ["Ga", 0.1672, 0.1665, 0.0553], ["Ga", 0.3335, 0.5001, 0.0552], ["Ga", 0.4996, 0.8338, 0.0551], ["Ga", 0.4995, 0.3338, 0.0555], ["Ga", 0.6671, 0.6661, 0.0557], ["Ga", 0.8336, 0.9998, 0.0553], ["Ga", 0.6674, 0.1668, 0.055], ["Ga", 0.8343, 0.501, 0.0551], ["Ga", 0.9999, 0.8325, 0.055], ["Ga", 0.0008, 0.3341, 0.0547], ["N", 0.0, 0.5, 0.0688], ["N", 0.1667, 0.8333, 0.0688], ["N", 0.0, 0.0, 0.0688], ["N", 0.1667, 0.3333, 0.0688], ["N", 0.3333, 0.6667, 0.0688], ["N", 0.3333, 0.1667, 0.0688], ["N", 0.5, 0.5, 0.0688], ["N", 0.6667, 0.8333, 0.0688], ["N", 0.5, 0.0, 0.0688], ["N", 0.6667, 0.3333, 0.0688], ["N", 0.8333, 0.6667, 0.0688], ["N", 0.8333, 0.1667, 0.0688], ["Ga", 0.0, 0.5, 0.1104], ["Ga", 0.1667, 0.8333, 0.1104], ["Ga", 0.0, 0.0, 0.1104], ["Ga", 0.1667, 0.3333, 0.1104], ["Ga", 0.3333, 0.6667, 0.1104], ["Ga", 0.3333, 0.1667, 0.1104], ["Ga", 0.5, 0.5, 0.1104], ["Ga", 0.6667, 0.8333, 0.1104], ["Ga", 0.5, 0.0, 0.1104], ["Ga", 0.6667, 0.3333, 0.1104], ["Ga", 0.8333, 0.6667, 0.1104], ["Ga", 0.8333, 0.1667, 0.1104], ["N", 0.1667, 0.6667, 0.124], ["N", 0.3333, 1.0, 0.124], ["N", 0.1667, 0.1667, 0.124], ["N", 0.3333, 0.5, 0.124], ["N", 0.5, 0.8333, 0.124], ["N", 0.5, 0.3333, 0.124], ["N", 0.6667, 0.6667, 0.124], ["N", 0.8333, 1.0, 0.124], ["N", 0.6667, 0.1667, 0.124], ["N", 0.8333, 0.5, 0.124], ["N", 0.0, 0.8333, 0.124], ["N", 1.0, 0.3333, 0.124], ["Ga", 0.1667, 0.6667, 0.1656], ["Ga", 0.3333, 1.0, 0.1656], ["Ga", 0.1667, 0.1667, 0.1656], ["Ga", 0.3333, 0.5, 0.1656], ["Ga", 0.5, 0.8333, 0.1656], ["Ga", 0.5, 0.3333, 0.1656], ["Ga", 0.6667, 0.6667, 0.1656], ["Ga", 0.8333, 1.0, 0.1656], ["Ga", 0.6667, 0.1667, 0.1656], ["Ga", 0.8333, 0.5, 0.1656], ["Ga", 0.0, 0.8333, 0.1656], ["Ga", 1.0, 0.3333, 0.1656], ["N", 0.0, 0.5, 0.1792], ["N", 0.1667, 0.8333, 0.1792], ["N", 0.0, 0.0, 0.1792], ["N", 0.1667, 0.3333, 0.1792], ["N", 0.3333, 0.6667, 0.1792], ["N", 0.3333, 0.1667, 0.1792], ["N", 0.5, 0.5, 0.1792], ["N", 0.6667, 0.8333, 0.1792], ["N", 0.5, 0.0, 0.1792], ["N", 0.6667, 0.3333, 0.1792], ["N", 0.8333, 0.6667, 0.1792], ["N", 0.8333, 0.1667, 0.1792], ["Ga", 0.0, 0.5, 0.2208], ["Ga", 0.1667, 0.8333, 0.2208], ["Ga", 0.0, 0.0, 0.2208], ["Ga", 0.1667, 0.3333, 0.2208], ["Ga", 0.3333, 0.6667, 0.2208], ["Ga", 0.3333, 0.1667, 0.2208], ["Ga", 0.5, 0.5, 0.2208], ["Ga", 0.6667, 0.8333, 0.2208], ["Ga", 0.5, 0.0, 0.2208], ["Ga", 0.6667, 0.3333, 0.2208], ["Ga", 0.8333, 0.6667, 0.2208], ["Ga", 0.8333, 0.1667, 0.2208], ["N", 0.1667, 0.6667, 0.2344], ["N", 0.3333, 1.0, 0.2344], ["N", 0.1667, 0.1667, 0.2344], ["N", 0.3333, 0.5, 0.2344], ["N", 0.5, 0.8333, 0.2344], ["N", 0.5, 0.3333, 0.2344], ["N", 0.6667, 0.6667, 0.2344], ["N", 0.8333, 1.0, 0.2344], ["N", 0.6667, 0.1667, 0.2344], ["N", 0.8333, 0.5, 0.2344], ["N", 0.0, 0.8333, 0.2344], ["N", 1.0, 0.3333, 0.2344], ["H", 0.3333, 1.0, 0.256], ["H", 0.1667, 0.1667, 0.256], ["H", 0.3333, 0.5, 0.256], ["H", 0.5, 0.8333, 0.256], ["H", 0.6667, 0.6667, 0.256], ["H", 0.6667, 0.1667, 0.256], ["H", 0.8333, 0.5, 0.256], ["H", 0.0, 0.8333, 0.256], ["H", 1.0, 0.3333, 0.256], ["O", 0.5535, 0.8303, 0.9138], ["O", 0.55, 0.4189, 0.8728], ["O", 0.6992, 0.8332, 0.6339], ["O", 0.8724, 0.9389, 0.7439], ["O", 0.1797, 0.016, 0.6934], ["O", 0.2006, 0.4832, 0.7859], ["O", 0.8531, 0.1543, 0.9614], ["O", 0.2169, 0.0607, 0.9105], ["Ta", 0.4883, 0.6756, 0.9395], ["Ta", 0.9031, 0.8086, 0.8627], ["O", 0.389, 0.9079, 0.6848], ["La", 0.8377, 0.9106, 0.795], ["O", 0.7414, 0.1197, 0.7511], ["O", 0.9492, 0.447, 0.7659], ["O", 0.5061, 0.0647, 0.6327], ["La", 0.7198, 0.5478, 0.7944], ["La", 0.3854, 0.1364, 0.8663], ["O", 0.3482, 0.6878, 0.6381], ["La", 0.1223, 0.4477, 0.9302], ["O", 0.4694, 0.4908, 0.8214], ["O", 0.0169, 0.004, 0.9605], ["La", 0.5859, 0.9388, 0.8664], ["O", 0.8421, 0.8176, 0.8988], ["O", 0.1421, 0.0844, 0.7778], ["Ta", 0.8081, 0.0399, 0.7245], ["La", 0.1843, 0.8872, 0.7934], ["O", 0.309, 0.1828, 0.6374], ["La", 0.784, 0.3837, 0.8671], ["O", 0.1495, 0.6535, 0.8152], ["La", 0.968, 0.6781, 0.9303], ["La", 0.4382, 0.1484, 0.6746], ["O", 0.0015, 0.2942, 0.8197], ["La", 0.1967, 0.6698, 0.8664], ["O", 0.8182, 0.639, 0.6341], ["O", 0.8114, 0.1405, 0.6351], ["La", 0.8112, 0.9695, 0.9309], ["O", 0.9826, 0.485, 0.9594], ["La", 0.2464, 0.2938, 0.8012], ["La", 0.3485, 0.9329, 0.9289], ["O", 0.005, 0.7196, 0.8693], ["La", 0.4393, 0.9191, 0.7336], ["O", 0.1237, 0.2934, 0.6375], ["O", 0.3383, 0.1848, 0.9603], ["La", 0.721, 0.2275, 0.9365], ["O", 0.8208, 0.6734, 0.9612], ["Ta", 0.1685, 0.1439, 0.9404], ["La", 0.5807, 0.1196, 0.802], ["La", 0.3362, 0.4517, 0.6633], ["O", 0.1816, 0.4978, 0.6897], ["O", 0.5233, 0.1789, 0.9091], ["La", 0.9398, 0.3247, 0.6674], ["O", 0.4191, 0.6632, 0.8547], ["O", 0.6396, 0.3213, 0.7788], ["O", 0.354, 0.0986, 0.8184], ["O", 0.9942, 0.5926, 0.7048], ["O", 0.6487, 0.3421, 0.9641], ["O", 0.3615, 0.9107, 0.874], ["La", 0.7158, 0.3313, 0.7339], ["O", 0.1817, 0.8063, 0.7453], ["O", 0.5303, 0.0193, 0.9604], ["O", 0.7831, 0.4602, 0.9115], ["O", 0.6989, 0.2053, 0.6875], ["Ta", 0.4379, 0.4968, 0.8603], ["Ta", 0.0249, 0.4623, 0.8023], ["O", 0.7889, 0.1019, 0.8925], ["La", 0.2708, 0.1728, 0.7338], ["O", 0.6339, 0.7078, 0.7788], ["O", 0.0106, 0.5099, 0.6359], ["O", 0.3873, 0.3311, 0.6965], ["Ta", 0.7097, 0.6948, 0.656], ["La", 0.1532, 0.5628, 0.7356], ["O", 0.4664, 0.146, 0.7283], ["O", 0.5038, 0.5314, 0.9615], ["O", 0.1847, 0.6766, 0.9139], ["La", 0.9514, 0.7538, 0.7284], ["O", 0.1638, 0.8386, 0.9603], ["La", 0.1733, 0.7094, 0.6652], ["O", 0.3355, 0.6588, 0.9597], ["O", 0.9913, 0.9843, 0.8446], ["O", 0.14, 0.865, 0.6352], ["O", 0.9497, 0.1494, 0.6985], ["O", 0.7574, 0.7056, 0.8385], ["La", 0.5548, 0.4034, 0.9273], ["O", 0.5395, 0.532, 0.6339], ["O", 0.395, 0.6882, 0.7453], ["O", 0.432, 0.5419, 0.9077], ["La", 0.4368, 0.7057, 0.7979], ["O", 0.651, 0.9325, 0.8187], ["O", 0.9317, 0.7646, 0.7837], ["La", 0.5267, 0.576, 0.734], ["O", 0.8685, 0.4645, 0.8221], ["O", 0.5734, 0.6296, 0.6847], ["La", 0.6031, 0.9638, 0.6606], ["O", 0.1896, 0.3174, 0.9611], ["O", 0.611, 0.1649, 0.8504], ["La", 0.0046, 0.2082, 0.8667], ["O", 0.0206, 0.4179, 0.8813], ["O", 0.3695, 0.3785, 0.7599], ["O", 0.0721, 0.2005, 0.9139], ["O", 0.4108, 0.9041, 0.785], ["O", 0.6431, 0.9094, 0.7077], ["O", 0.6455, 0.8078, 0.9627], ["La", 0.0702, 0.0258, 0.658], ["O", 0.2647, 0.3349, 0.8587], ["O", 0.8645, 0.8146, 0.6794], ["O", 0.7322, 0.5554, 0.7403]]}, "definitions": "The barrier for holes is the channel's valence edge less the insulator's, and that for electrons is the insulator's conduction edge less the channel's. By our own rule, the glass's valence edge passes over one filled level for every 20 anions, which in oxides usually puts it 0.2 to 0.7 eV under the highest, and with nitrogen can put it further. Its conduction edge passes over up to as many empty levels that are spread over fewer than ten atoms.", "run_times": ["r²SCAN and HSE06 on the channel's crystal (4 atoms): 11 s on 16 vCPUs (Intel Xeon).", "melt, quench and vibrations of the glass with PET-MAD, 6 runs (92 atoms): 777 to 932 s each on 4 vCPUs (Intel Xeon).", "r²SCAN relaxation of the glass in the DFT code, 6 runs (92 atoms): 192 to 1,017 s each on 16 vCPUs (AMD EPYC, Intel Xeon).", "levels of the glass in the DFT code, once with HSE06 and twice with dielectric-dependent PBE0, 6 runs (92 atoms): 218 to 322 s each on 16 vCPUs (AMD EPYC).", "melt and quench of the insulator on the channel with PET-MAD, 10 runs (274 atoms): 788 to 3,879 s each on 16 vCPUs (AMD EPYC, Intel Xeon).", "r²SCAN relaxation of the stack in the DFT code, 10 runs (364 atoms): 490 to 1,588 s each on 16 vCPUs (AMD EPYC, Intel Xeon)."]}